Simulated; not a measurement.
{"material": "amorphous P₀.₇Sn₀.₃O₂.₃₅ on InP", "family": "amorphous insulators on silicon, germanium and other cubic channels", "design": {"channel": "InP", "host": "P", "guest": "Sn", "share": 0.3, "nitrogen": 0}, "what": "one cell of amorphous P₀.₇Sn₀.₃O₂.₃₅", "formula": "Sn10O80P24", "method": "Quenched from the melt with the learned potential PET-MAD, which also gave the vibrations, and relaxed with its cell in r²SCAN (our DFT code). The gap with vibrations is from one snapshot, so its difference from the gap at rest is noisy. A gap is at Γ. It passes over one filled level for every 20 anions, and up to as many empty ones that are spread over fewer than ten atoms. The optical permittivity is from r²SCAN in VASP.", "check_against_measurements": {"summary": "This method failed its check, against internal photoemission from one group on 12 channels and photoemission from seven groups on silicon. Between channels, a change in the insulator's conduction edge over the channel's valence edge was 0.68 eV off (root mean square), where 0.5 was allowed and predicting no change gives 0.70. A change of insulator was 0.69 eV off for electrons, against 0.64, and 0.87 for holes, against 0.92. Without silica, both were about twice as far off as predicting no change. Against internal photoemission, the conduction edges of insulators other than silica lay 0.5 eV too low on silicon, on average, and 0.5 eV too high on germanium. Barriers for holes were 0.7 eV too high on average, and Al₂O₃'s and HfO₂'s on silicon 0.9 to 2.3 eV too high. Nine of the alloy channels weren't compared, SiGe among them. The channel's gap, which the barrier for electrons subtracts, is unchecked, as are the density, the permittivity and the bonds.", "properties": {}}, "caveats": ["By our own rule, a cell is partly crystallised if its cations' strongest Bragg peak is over half a perfect crystal's. Glassy ones have 0.15 to 0.4 of it, and some lie between.", "The hybrid's gaps of these glasses can miss those of real films by about 2 eV either way. Silica's is 9.9 eV against a measured 8.9 (Afanas'ev and Stesmans, 2000)."], "quench_ps": 14.4, "partly_crystallised": false, "density_g_cm3": 3.215, "optical_permittivity_zz": 2.506, "gap_ev": {"r2scan": 3.09, "hse06": 4.219, "dielectric_dependent_pbe0": 6.541, "dielectric_dependent_pbe0_with_vibrations": 6.508}, "cations": {"P": {"anions_around": 4.0, "median_bond_angstrom": 1.539}, "Sn": {"anions_around": 5.9, "median_bond_angstrom": 2.082}}, "largest_force_left_ev_angstrom": 0.124, "structure_from_learned_potential": {"lattice_angstrom": [[12.483, 0.0, 0.0], [0.0, 12.483, 0.0], [0.0, 0.0, 12.483]], "sites_fractional": [["O", 0.5648, 0.2369, 0.5015], ["O", 0.9178, 0.7598, 0.721], ["O", 0.2552, 0.7686, 0.1071], ["Sn", 0.9598, 0.9606, 0.3256], ["P", 0.0179, 0.2878, 0.8923], ["O", 0.8172, 0.721, 0.2784], ["O", 0.3974, 0.6719, 0.9974], ["P", 0.3384, 0.3874, 0.7991], ["P", 0.6527, 0.5203, 0.3639], ["O", 0.7081, 0.1093, 0.5661], ["P", 0.9298, 0.6927, 0.8156], ["O", 0.0929, 0.2211, 0.5218], ["O", 0.9597, 0.6526, 0.1402], ["P", 0.396, 0.9702, 0.9353], ["P", 0.1677, 0.9346, 0.9401], ["P", 0.6021, 0.1223, 0.4902], ["O", 0.748, 0.1858, 0.7478], ["O", 0.2731, 0.0468, 0.7043], ["P", 0.0986, 0.9445, 0.5442], ["O", 0.679, 0.042, 0.1849], ["O", 0.2445, 0.4625, 0.8207], ["O", 0.337, 0.3615, 0.6752], ["Sn", 0.2893, 0.8924, 0.7178], ["Sn", 0.6182, 0.3757, 0.5761], ["O", 0.5162, 0.7738, 0.2392], ["O", 0.6855, 0.7175, 0.7268], ["O", 0.967, 0.8394, 0.2256], ["P", 0.8245, 0.8246, 0.9721], ["O", 0.7774, 0.5414, 0.3548], ["Sn", 0.477, 0.556, 0.9248], ["O", 0.1622, 0.0355, 0.4752], ["O", 0.292, 0.4079, 0.4827], ["O", 0.8242, 0.6146, 0.8323], ["O", 0.6023, 0.1798, 0.8834], ["O", 0.1487, 0.0532, 0.9063], ["O", 0.4074, 0.8996, 0.8362], ["Sn", 0.0388, 0.1651, 0.6724], ["O", 0.3396, 0.2808, 0.8547], ["O", 0.0259, 0.6199, 0.8236], ["O", 0.2847, 0.7294, 0.7012], ["O", 0.0232, 0.8934, 0.4603], ["O", 0.4347, 0.6949, 0.5655], ["O", 0.6847, 0.5145, 0.6227], ["P", 0.8493, 0.6464, 0.3804], ["O", 0.3178, 0.5521, 0.6266], ["O", 0.2521, 0.373, 0.1638], ["O", 0.892, 0.1544, 0.6131], ["O", 0.5986, 0.8027, 0.5543], ["O", 0.8184, 0.7935, 0.0953], ["O", 0.439, 0.9668, 0.2646], ["O", 0.1631, 0.169, 0.3345], ["P", 0.3559, 0.4385, 0.5742], ["O", 0.6023, 0.6124, 0.4249], ["O", 0.4765, 0.4515, 0.5642], ["O", 0.4536, 0.6371, 0.7603], ["O", 0.8199, 0.9381, 0.9511], ["O", 0.4293, 0.4576, 0.2009], ["O", 0.584, 0.2954, 0.7163], ["O", 0.9627, 0.6233, 0.3844], ["P", 0.7787, 0.1929, 0.6284], ["P", 0.9015, 0.7437, 0.1826], ["O", 0.4473, 0.4413, 0.8196], ["P", 0.3273, 0.4594, 0.125], ["O", 0.4193, 0.8867, 0.6138], ["O", 0.7228, 0.7615, 0.9211], ["O", 0.1393, 0.2663, 0.9289], ["O", 0.3815, 0.0908, 0.9089], ["O", 0.9228, 0.7572, 0.9274], ["O", 0.1803, 0.8668, 0.837], ["O", 0.0876, 0.8957, 0.0168], ["O", 0.2883, 0.938, 0.9936], ["O", 0.5632, 0.5148, 0.0578], ["P", 0.1056, 0.1493, 0.2188], ["P", 0.2812, 0.6715, 0.048], ["P", 0.6574, 0.2631, 0.8126], ["Sn", 0.1145, 0.5157, 0.9052], ["O", 0.0192, 0.3992, 0.8375], ["O", 0.622, 0.9154, 0.338], ["P", 0.0976, 0.1374, 0.4365], ["Sn", 0.1105, 0.3176, 0.0871], ["O", 0.0389, 0.0072, 0.6307], ["P", 0.5009, 0.8732, 0.3006], ["O", 0.6282, 0.5926, 0.8774], ["P", 0.5518, 0.4473, 0.1583], ["O", 0.1809, 0.8692, 0.5863], ["O", 0.6572, 0.1134, 0.3724], ["O", 0.0578, 0.0371, 0.2201], ["P", 0.478, 0.8153, 0.5385], ["O", 0.5874, 0.3358, 0.1582], ["O", 0.7138, 0.3525, 0.8643], ["P", 0.71, 0.6688, 0.8348], ["O", 0.611, 0.5218, 0.246], ["O", 0.3644, 0.4473, 0.0104], ["O", 0.9706, 0.2041, 0.8161], ["O", 0.1855, 0.1675, 0.13], ["O", 0.7657, 0.3038, 0.5811], ["O", 0.8045, 0.984, 0.3361], ["O", 0.4517, 0.8354, 0.4203], ["Sn", 0.6724, 0.6601, 0.5713], ["O", 0.9846, 0.1024, 0.4054], ["O", 0.4932, 0.9662, 0.0082], ["O", 0.7977, 0.7013, 0.4785], ["P", 0.6899, 0.0137, 0.2998], ["Sn", 0.2523, 0.1476, 0.8257], ["P", 0.3743, 0.6546, 0.6721], ["O", 0.0275, 0.2449, 0.2113], ["O", 0.1654, 0.2336, 0.7238], ["O", 0.5283, 0.0346, 0.5094], ["O", 0.6388, 0.4117, 0.4131], ["O", 0.2806, 0.5743, 0.1376], ["O", 0.9639, 0.2877, 0.002], ["O", 0.2064, 0.6375, 0.956], ["O", 0.0956, 0.4679, 0.0515], ["Sn", 0.5596, 0.1242, 0.0482]]}, "structure_after_r2scan": {"lattice_angstrom": [[12.217, 0.668, 0.575], [0.668, 12.34, -0.28], [0.575, -0.28, 11.066]], "sites_fractional": [["O", 0.6015, 0.2239, 0.5574], ["O", 0.8616, 0.6971, 0.6454], ["O", 0.2103, 0.8017, 0.1323], ["Sn", 0.0306, 0.9584, 0.2344], ["P", 0.9848, 0.3412, 0.9169], ["O", 0.8839, 0.6332, 0.1972], ["O", 0.3869, 0.6783, 0.0402], ["P", 0.3086, 0.4057, 0.776], ["P", 0.6762, 0.4657, 0.3565], ["O", 0.7308, 0.0595, 0.5984], ["P", 0.8905, 0.6875, 0.7736], ["O", 0.9932, 0.2164, 0.525], ["O", 0.9928, 0.698, 0.0145], ["P", 0.3623, 0.0014, 0.9505], ["P", 0.133, 0.9713, 0.9462], ["P", 0.6391, 0.1075, 0.5105], ["O", 0.6655, 0.1342, 0.8065], ["O", 0.2729, 0.0576, 0.6922], ["P", 0.1176, 0.9533, 0.5084], ["O", 0.6625, 0.1011, 0.1761], ["O", 0.2026, 0.4821, 0.7884], ["O", 0.3365, 0.3735, 0.6354], ["Sn", 0.2976, 0.9039, 0.7037], ["Sn", 0.6631, 0.3579, 0.6308], ["O", 0.5626, 0.8201, 0.1723], ["O", 0.6529, 0.6972, 0.7335], ["O", 0.9678, 0.8076, 0.2201], ["P", 0.7656, 0.8363, 0.9667], ["O", 0.7793, 0.4858, 0.2628], ["Sn", 0.4535, 0.5439, 0.9424], ["O", 0.1522, 0.0674, 0.4636], ["O", 0.4103, 0.402, 0.4255], ["O", 0.8077, 0.6131, 0.8442], ["O", 0.528, 0.2015, 0.9755], ["O", 0.0986, 0.0821, 0.8935], ["O", 0.3921, 0.9122, 0.8513], ["Sn", 0.0004, 0.1533, 0.6996], ["O", 0.3112, 0.2991, 0.8338], ["O", 0.0094, 0.649, 0.78], ["O", 0.2943, 0.7427, 0.6814], ["O", 0.0678, 0.901, 0.4002], ["O", 0.474, 0.6973, 0.5409], ["O", 0.7419, 0.4886, 0.6431], ["P", 0.8822, 0.5443, 0.2965], ["O", 0.3527, 0.562, 0.5878], ["O", 0.2127, 0.4072, 0.2198], ["O", 0.8679, 0.0754, 0.7501], ["O", 0.6524, 0.7785, 0.5234], ["O", 0.8118, 0.7911, 0.0867], ["O", 0.4842, 0.0125, 0.2692], ["O", 0.1476, 0.2214, 0.3466], ["P", 0.4131, 0.4402, 0.55], ["O", 0.6426, 0.5723, 0.4296], ["O", 0.524, 0.4465, 0.5993], ["O", 0.4549, 0.6419, 0.764], ["O", 0.7299, 0.9514, 0.975], ["O", 0.394, 0.4794, 0.228], ["O", 0.5966, 0.3288, 0.8099], ["O", 0.9806, 0.4599, 0.2808], ["P", 0.7631, 0.1301, 0.708], ["P", 0.9238, 0.7345, 0.1291], ["O", 0.4083, 0.4591, 0.8084], ["P", 0.2846, 0.4852, 0.1602], ["O", 0.4637, 0.8842, 0.6213], ["O", 0.6726, 0.7589, 0.9466], ["O", 0.1092, 0.3034, 0.9309], ["O", 0.3398, 0.1187, 0.9165], ["O", 0.8576, 0.8, 0.8535], ["O", 0.1597, 0.8849, 0.8433], ["O", 0.0451, 0.9516, 0.0494], ["O", 0.2424, 0.9799, 0.0106], ["O", 0.5369, 0.4394, 0.0558], ["P", 0.2062, 0.1534, 0.2194], ["P", 0.2575, 0.6962, 0.0733], ["P", 0.6294, 0.2434, 0.9043], ["Sn", 0.0877, 0.5662, 0.9113], ["O", 0.9781, 0.4564, 0.8688], ["O", 0.6768, 0.9306, 0.2972], ["P", 0.0632, 0.1549, 0.4201], ["Sn", 0.0756, 0.3701, 0.1315], ["O", 0.0343, 0.9921, 0.6176], ["P", 0.5531, 0.902, 0.2723], ["O", 0.6136, 0.575, 0.9122], ["P", 0.5061, 0.4061, 0.1833], ["O", 0.219, 0.8864, 0.5407], ["O", 0.7205, 0.1101, 0.3872], ["O", 0.1814, 0.0361, 0.2269], ["P", 0.5282, 0.8095, 0.5239], ["O", 0.5032, 0.288, 0.2053], ["O", 0.7197, 0.2661, 0.9749], ["P", 0.6787, 0.6573, 0.8536], ["O", 0.588, 0.4552, 0.2656], ["O", 0.3243, 0.4598, 0.0276], ["O", 0.9311, 0.2639, 0.8374], ["O", 0.3262, 0.1702, 0.2012], ["O", 0.788, 0.2417, 0.6635], ["O", 0.8505, 0.0068, 0.2214], ["O", 0.5067, 0.8466, 0.3947], ["Sn", 0.7325, 0.6296, 0.565], ["O", 0.988, 0.1051, 0.3363], ["O", 0.4469, 0.9987, 0.0415], ["O", 0.86, 0.6019, 0.4205], ["P", 0.7306, 0.038, 0.2624], ["Sn", 0.2196, 0.1771, 0.8165], ["P", 0.3961, 0.6616, 0.6546], ["O", 0.1353, 0.2124, 0.1304], ["O", 0.1278, 0.2316, 0.6925], ["O", 0.5553, 0.0345, 0.5002], ["O", 0.704, 0.3683, 0.4262], ["O", 0.24, 0.6087, 0.1811], ["O", 0.9353, 0.3467, 0.053], ["O", 0.2131, 0.6557, 0.9563], ["O", 0.0951, 0.5098, 0.0697], ["Sn", 0.4974, 0.1274, 0.1367]]}, "run_times": ["r²SCAN and HSE06 on the channel's crystal in our DFT code (8 atoms): 28 s on 16 vCPUs (AMD EPYC).", "melt, quench and vibrations of the glass with PET-MAD, 6 runs (114 atoms): 1,634 to 2,052 s each on 4 vCPUs (AMD EPYC, Intel Xeon).", "r²SCAN relaxation of the glass in our DFT code, 6 runs (114 atoms): 377 to 1,208 s each on 16 vCPUs (AMD EPYC, Intel Xeon).", "levels of the glass in our DFT code, once with HSE06 and twice with dielectric-dependent PBE0, 6 runs (114 atoms): 309 to 858 s each on 16 vCPUs (AMD EPYC, Intel Xeon).", "melt and quench of the insulator on the channel with PET-MAD, 10 runs (254 atoms): 630 to 1,626 s each on 16 vCPUs (AMD EPYC, Intel Xeon).", "r²SCAN relaxation of the stack in our DFT code, 10 runs (254 atoms): 309 to 1,168 s each on 16 vCPUs (AMD EPYC, Intel Xeon)."]}